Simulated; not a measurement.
{"formula": "Ba9Mg4H", "space_group": "I4/m", "property": "relaxed structure and formation energy", "method": {"name": "r²SCAN", "program": "dft", "known_error": "On alloys and other crystals with few anions or none in our tests, it missed measured formation enthalpies by 0.05 eV per atom and volumes by 1.5% on average. Its competing phases and elements may have used any of our builds. Put on one zero, their energies agreed within 0.13 meV per atom in nine of ten, but about one magnetic run in fifty ended in another state."}, "notes": ["A learned potential took the relaxation's first steps, and DFT finished it. No distortion of lower symmetry was looked for, except any that an order of spins or orbitals brings, so the crystal may be unstable against one.", "The hull is built from a list of measured and predicted phases of these elements, in the same method. Most of those were relaxed by a learned potential and then loosely by DFT, which in a few left the potential's cell as it was.", "The states at the Fermi level are averaged over about 0.1 eV.", "A label such as Ba1 counts that element's sites, in the structure's order.", "The formation energy is relative to bcc Ba, hcp Mg and H₂ molecules.", "Our list of phases has no other structure of this formula, so none was compared."], "caution": "Some of these results are doubtful; see the notes after them.", "values": {"formation_energy_eV_per_atom": -0.086, "energy_above_hull_meV_per_atom": 24, "cohesive_energy_eV_per_atom": 2.05, "band_gap_eV": 0.0, "states_at_fermi_level_per_eV_per_atom": 0.83, "unenhanced_sommerfeld_coefficient_mJ_per_K2_per_mol_of_atoms": 1.95, "density_g_per_cm3": 3.43, "volume_Å3_per_atom": 46.11, "magnetic_order": "antiferromagnetic", "kind_of_order_is_decided_in_this_method": true, "net_moment_μB_per_formula_unit": 0.0, "dimensions_of_bonding": 3, "is_polar": false, "nearest_neighbours_Å": {"Ba–H": 2.98, "Ba–Mg": 3.74}, "neighbours": {"Ba1": "2 H at 3.10 Å (180° apart) and 4 Mg at 3.76 Å", "Ba2": "4 Mg (1 at 3.74, 2 at 3.85 and 1 at 4.15 Å) and 9 Ba at 4.14 to 4.85 Å", "Ba3": "1 H at 2.98 Å, 5 Mg (2 at 3.79, 1 at 3.82 and 2 at 4.43 Å) and 8 Ba at 4.14 to 4.50 Å", "Mg": "10 Ba at 3.74 to 4.43 Å", "H": "6 Ba (4 at 2.98 and 2 at 3.10 Å) [HBa₆ octahedron]"}, "lowest_mixture_of_other_formulas": [{"formula": "Ba", "share_of_atoms": 0.464}, {"formula": "BaMg2", "space_group": "P6_3/mmc", "share_of_atoms": 0.429, "formation_energy_eV_per_atom": -0.097, "structure_is_from": "the Materials Project"}, {"formula": "BaH2", "space_group": "Pnma", "share_of_atoms": 0.107, "formation_energy_eV_per_atom": -0.637, "structure_is_from": "the Materials Project"}], "energy_above_that_mixture_meV_per_atom": 24}, "structure": {"cell": {"a": 14.434, "c": 6.197}, "sites": [["Ba", "2a", 0, 0, 0], ["Ba", "8h", 0.1075, 0.3709, 0], ["Ba", "8h", 0.3195, 0.5997, 0], ["Mg", "8h", 0.1128, 0.7651, 0], ["H", "2b", 0, 0, 0.5]], "relaxed_in": "r²SCAN", "before_relaxation": {"source": "a calculated one, made by putting other elements into a structure from the Materials Project or the Crystallography Open Database and relaxing it with the learned potential PET-OMat", "space_group": "I4/m", "cell": {"a": 14.359, "c": 6.127}, "sites": [["Ba", "2a", 0, 0, 0], ["Ba", "8h", 0.1079, 0.3769, 0], ["Ba", "8h", 0.3183, 0.5981, 0], ["Mg", "8h", 0.1109, 0.765, 0], ["H", "2b", 0, 0, 0.5]]}}, "notes_on_the_results": {"notes": ["Only some starts reach its moments, and DFT often gives such a metal moments that the real one lacks, so this one's may not be real.", "In its magnetic order, a distortion strains the crystal by up to 0.9% and shifts atoms by up to 0.04 Å, which is averaged out in the structure that is given."]}, "run_times": {"relaxation_and_ground_state": ["The learned potential PET-MAD, first guess at the structure, which DFT may not use (14 atoms): 18 s on 4 vCPUs (AMD EPYC).", "r²SCAN single point, 3 runs (14 atoms): from 14 s (48 k-points, light settings) to 80 s (24 k-points, spin-polarised) on 4 vCPUs (Intel Xeon), summing to 1.9 min.", "r²SCAN single point, 7 runs (spin-polarised, light settings): from 11 s (14 atoms, 48 k-points) to 3.3 min (28 atoms, 48 k-points) on 16 vCPUs, summing to 6.6 min.", "r²SCAN relaxation, 6 runs: from 22 s (14 atoms, 160 k-points, 4 steps) to 15 min (14 atoms, 192 k-points, spin-polarised, 7 steps) on 16 vCPUs (Intel Xeon), summing to 34 min.", "r²SCAN single point with band energies (28 atoms, 96 k-points, bands at 139 k-points, spin-polarised): 13 min on 16 vCPUs (Intel Xeon).", "Together these used 15 vCPU-hours."]}}